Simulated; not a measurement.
{"formula": "V12PtAl3", "space_group": "Pmmm", "property": "a calculation that gave no result", "of": {"calculation": "a slab", "settings": {"faces": 3, "most_electrons": 2100, "hybrid_electrons": 1200, "states": true, "thickness": 12, "hybrid": false}, "face": "(0 0 1)", "cut": "2 of 2"}, "method": {"name": "a slab, for the crystal as relaxed in r²SCAN", "program": "dft"}, "notes": ["The remaining notes are on the crystal's structure and ground state.", "r²SCAN can give a metal moments that are too large, or that the real one lacks, and can choose the wrong order."], "structure": {"cell": {"a": 4.787, "b": 4.764, "c": 9.615}, "sites": [["V", "2m", 0, 0.2493, 0], ["V", "2n", 0, 0.2471, 0.5], ["V", "2s", 0.5, 0, 0.1203], ["V", "2s", 0.5, 0, 0.3673], ["V", "4x", 0.2551, 0.5, 0.2499], ["Pt", "1f", 0.5, 0.5, 0], ["Al", "1h", 0.5, 0.5, 0.5], ["Al", "2q", 0, 0, 0.2506]], "relaxed_in": "r²SCAN", "starting_structure": "a calculated one from the Alexandria database"}, "ground_state": {"method": "r²SCAN", "program": "dft", "energy_above_hull_meV_per_atom": 65, "magnetic_order": "antiferromagnetic"}, "notes_on_the_results": {"notes": ["The slab of (0 0 1) gave no values. A run needed more time or memory than it was given."]}, "run_times": {"this_calculation": ["The learned potential PET-OMat, first guess at the structure, which DFT may not use (16 atoms): 7 s on 4 vCPUs (AMD EPYC).", "The learned potential PET-OMat, screening and relaxations of candidate slabs, 3 runs (at most 96 atoms): from 54 s (1 face) to 5.1 min (15 faces) on 16 vCPUs (AMD EPYC), summing to 7.7 min.", "r²SCAN relaxation in a fixed cell, 5 runs (spin-polarised, cell with vacuum): from 2.1 min to 14 min (both of those: 48 atoms, 32 k-points, 6 steps) on 16 vCPUs, summing to 36 min.", "r²SCAN single point, 9 runs (spin-polarised): from 51 s (16 atoms, 1,008 k-points) to 32 min (96 atoms, 36 k-points, cell with vacuum) on 16 vCPUs, summing to 60 min.", "r²SCAN relaxation in a fixed cell, with its SCF unconverged, 2 runs (64 atoms, 36 k-points, spin-polarised, cell with vacuum): 54 to 94 min each on 16 vCPUs.", "r²SCAN relaxation in a fixed cell, out of memory (64 atoms, 36 k-points, spin-polarised, cell with vacuum): 8 s on 32 vCPUs (Intel Xeon).", "Together these used 67 vCPU-hours."]}}